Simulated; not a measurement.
{"property": "formation energy and charge levels of a defect in a 2D semiconductor or insulator", "host": "monolayer HfSe₂ (1T)", "formula": "HfSe2", "defect": "Nb on a site of Hf beside an adatom of H", "symbol": "Nb_Hf–H_ad", "series": ["Atoms on a site of Hf, beside an adatom of H, in monolayer HfSe₂, with what is put in changing", "Monolayers with Nb on the site of a cation beside H as an adatom, with the host changing"], "method": "Plane-wave PAW DFT in our DFT code, on a free-standing monolayer that repeats only in its plane, with no symmetry and no vibrations. r²SCAN+rVV10 made 107 rough relaxations in a cell of 36 sites at one k-point, from different sites, remade bonds, random moves and net spins, and from the lowest neutral shapes among 120 relaxations in a learned potential. The search had no starts from the learned potential PET-MAD. In 3,051 other cases its starts gave a neutral form over 0.1 eV (4% of a typical gap) below the other first starts' in 1.0%, and such a form of another defect in 2.4%. That test covered only neutral states. r²SCAN+rVV10 relaxed the lowest few at each charge in the main cell of 108 sites at Γ, and HSE06, which has no dispersion here, relaxed the lowest few of those, and each charge's shape at the next. r²SCAN+rVV10 also tried HSE06's lowest. rev-vdW-DF2 relaxed only r²SCAN+rVV10's lowest, or failing that HSE06's. Each of these three functionals has its own lattice, which is held. Forces were brought under 0.025 eV/Å. The charges from −2 to +2 were tried. The screened hybrid is a single point on HSE06's structure. It is r²SCAN with a share of exact exchange that follows the sheet's calculated screening, from 8% at short range to 100% at long range. Spin–orbit coupling is only in the values that name it, which are single points with any moment along the normal. Each listed charge's lowest state in the main cell was tested by our DFT code's search for lower electronic states. A charged cell is corrected to a lone defect by our own form of the dielectric-slab correction (after Komsa and others, Phys. Rev. X 4, 031044), with r²SCAN+rVV10's static polarisabilities and the far atoms' potentials.", "lab_check_and_known_error": "This kind missed its lab check for levels, sites and ionisation energies, and passed it for the type of doping. The levels were measured by tunnelling in Mo and W dichalcogenides on substrates, while these sheets are free, and are themselves uncertain by 0.1 to 0.35 eV. With spin–orbit shifts added, HSE06's one-electron levels missed 21 measured depths by 0.30 eV on average (14% of the gap, against a mark of 10%), mostly by being shallower, and ordered 87% of clearly different pairs rightly. Its charge transition levels missed 12 by 0.29 eV (15%), the screened hybrid's by 0.27 (14%), and both ordered only 55% rightly. HSE06 had the measured type of doping in 24 of 26 cases, and the site, shape or spin in 10 of 14, some of them measured on thicker crystals, and two hosts' ionisation energies missed by 3% on average. Before doubtful measurements were set aside those were 25 of 29, 10 of 15 and, for three hosts, 6%. No formation energy was checked against a measurement. In r²SCAN+rVV10, and mostly in Mo and W dichalcogenides, a cell about twice as large moved formation energies and levels by 0.02 eV on average (under 1% of the mean energy or gap), though a shallow carrier's can move by 0.2. In that functional VASP repeated 49 formation energies to 0.02 eV on average (0.7% of their mean size), and 99 levels to under 0.01 eV (0.3% of the gap). In 59 cases from across this kind, a search with three times the starts found an HSE06 state that was over 0.1 eV lower (4% of a typical gap) at 10 of 195 charges, by up to 0.85 eV, though at none in a Mo or W dichalcogenide.", "definitions": "A defect counts as named while its guests stay near their sites and no other atom leaves its own by most of a bond. Other defects of the same atoms, such as swaps, weren't searched in full. Charge transition levels are thermodynamic, between the lowest shapes and spins found at each charge, and include the weakly screened energy of charging a sheet in vacuum. Of the band gaps, only the screened hybrid's and G₀W₀'s have that energy too, so a level just beyond another method's edge (a negative depth) can be inside a free sheet's gap. The screened hybrid's depths can be a few tenths of an eV too large, as its gap is mostly wider than G₀W₀'s and lacks spin–orbit coupling. A substrate or a dielectric would narrow the gap, and make donors and acceptors shallower. A carrier spreads over the cell if its mean weight on the outer half of the atoms is over 60% of that on all. A charge that is only such a carrier isn't counted, and a method that doesn't hold a charge has no value for its levels. A defect that is positive at mid-gap acts as a donor, and one that is negative as an acceptor, while a neutral one may still be a deep trap. There two charges are given where a level lies within 0.1 eV, and a neutral defect's spread carrier counts as given up. The screening length is 2π times the in-plane polarisability. One-electron levels are Kohn–Sham eigenvalues above that method's valence band, aligned by the far atoms with no charge correction. They're among the ten bands on either side of the last filled one, less those that spread over the cell. Without spin or spin–orbit coupling each holds two electrons. HSE06's solid reservoirs have r²SCAN+rVV10's cells, which are scaled to its own minimum unless they hold layers, chains or molecules. In a limit that is rich in one of the host's elements, the monolayer sets the other's, and no further compound is considered. A method in which the monolayer is unstable against its elements has no such limits. Heights count from the bent sheet, and nearest atoms are in Å from the defect's middle, with z along the normal. Moments are Hirshfeld's. A small v is a vacancy.", "notes": [], "host_values": {"lattice_constants_Å": {"HSE06": [3.771], "r²SCAN+rVV10": [3.755], "rev-vdW-DF2": [3.75]}, "bonds_in_HSE06_Å": {"Hf–Se": [2.68]}, "band_gap_eV": {"HSE06": 1.36, "screened hybrid": 2.06, "r²SCAN+rVV10": 0.95, "rev-vdW-DF2": 0.57, "r²SCAN+rVV10 with spin–orbit coupling": 0.78, "G₀W₀ from r²SCAN, on HSE06's structure": 2.03}, "valence_band_from_the_vacuum_eV": {"HSE06": -6.14, "screened hybrid": -6.49, "r²SCAN+rVV10": -5.9, "rev-vdW-DF2": -5.69, "r²SCAN+rVV10 with spin–orbit coupling": -5.71}, "static_screening_length_in_r²SCAN+rVV10_Å": 133.8, "formation_energy_eV_per_formula_unit": {"HSE06": -4.65, "r²SCAN+rVV10": -4.4, "rev-vdW-DF2": -3.82}}, "formation_energy_when_neutral_eV": {"from bcc Nb, H₂ gas and hcp Hf": {"HSE06": 2.71, "r²SCAN+rVV10": 2.73, "rev-vdW-DF2": 2.51}, "on the two limits": "They are lower bounds, since a guest's own compounds with the host's elements may form first, which can raise them by several eV.", "Hf-rich, with Nb from bcc Nb and H from H₂ gas": {"HSE06": 2.71, "r²SCAN+rVV10": 2.73, "rev-vdW-DF2": 2.51}, "Se-rich, with Nb from bcc Nb and H from H₂ gas": {"HSE06": -1.94, "r²SCAN+rVV10": -1.67, "rev-vdW-DF2": -1.31}}, "energy_to_part_it_into_its_two_neutral_defects_eV": {"HSE06": 0.78, "r²SCAN+rVV10": 0.71, "rev-vdW-DF2": 0.61}, "charge_with_the_Fermi_level_at_mid_gap": {"HSE06": "0", "screened hybrid": "0", "r²SCAN+rVV10": "0", "rev-vdW-DF2": "0"}, "charges_stable_within_the_gap": {"HSE06": [2, 1, 0, -1], "screened hybrid": [2, 1, 0, -1, -2]}, "charge_transition_levels": [{"transition": "(+2/+1)", "from_the_vacuum_eV": {"HSE06": -5.97, "screened hybrid": -5.98, "r²SCAN+rVV10": -5.88, "rev-vdW-DF2": -5.78, "r²SCAN+rVV10 with spin–orbit coupling": -5.87}, "above_the_valence_band_eV": {"HSE06": 0.17, "screened hybrid": 0.51, "r²SCAN+rVV10": 0.01, "rev-vdW-DF2": -0.09, "r²SCAN+rVV10 with spin–orbit coupling": -0.15}, "below_the_conduction_band_eV": {"HSE06": 1.2, "screened hybrid": 1.55, "r²SCAN+rVV10": 0.94, "rev-vdW-DF2": 0.66, "r²SCAN+rVV10 with spin–orbit coupling": 0.94}}, {"transition": "(+1/0)", "from_the_vacuum_eV": {"HSE06": -5.74, "screened hybrid": -5.79, "r²SCAN+rVV10": -5.8, "rev-vdW-DF2": -5.85, "r²SCAN+rVV10 with spin–orbit coupling": -5.79}, "above_the_valence_band_eV": {"HSE06": 0.4, "screened hybrid": 0.7, "r²SCAN+rVV10": 0.1, "rev-vdW-DF2": -0.16, "r²SCAN+rVV10 with spin–orbit coupling": -0.08}, "below_the_conduction_band_eV": {"HSE06": 0.96, "screened hybrid": 1.36, "r²SCAN+rVV10": 0.85, "rev-vdW-DF2": 0.72, "r²SCAN+rVV10 with spin–orbit coupling": 0.86}}, {"transition": "(0/-1)", "caution": "Some of these results are doubtful; see the notes after them.", "from_the_vacuum_eV": {"HSE06": -5.11, "screened hybrid": -5.13, "r²SCAN+rVV10": -5.09, "rev-vdW-DF2": -5.14, "r²SCAN+rVV10 with spin–orbit coupling": -5.08}, "above_the_valence_band_eV": {"HSE06": 1.02, "screened hybrid": 1.36, "r²SCAN+rVV10": 0.81, "rev-vdW-DF2": 0.55, "r²SCAN+rVV10 with spin–orbit coupling": 0.64}, "below_the_conduction_band_eV": {"HSE06": 0.34, "screened hybrid": 0.7, "r²SCAN+rVV10": 0.15, "rev-vdW-DF2": 0.02, "r²SCAN+rVV10 with spin–orbit coupling": 0.15}, "notes_on_the_results": {"caution": ["At the charge -1 the same atoms were 0.2 eV lower as another defect, in r²SCAN+rVV10's rough search, which isn't counted."]}}, {"transition": "(-1/-2)", "caution": "Some of these results are doubtful; see the notes after them.", "from_the_vacuum_eV": {"HSE06": -4.61, "screened hybrid": -4.67, "r²SCAN+rVV10": -4.69, "rev-vdW-DF2": -4.81, "r²SCAN+rVV10 with spin–orbit coupling": -4.68}, "above_the_valence_band_eV": {"HSE06": 1.52, "screened hybrid": 1.83, "r²SCAN+rVV10": 1.2, "rev-vdW-DF2": 0.89, "r²SCAN+rVV10 with spin–orbit coupling": 1.03}, "below_the_conduction_band_eV": {"HSE06": -0.16, "screened hybrid": 0.23, "r²SCAN+rVV10": -0.25, "rev-vdW-DF2": -0.32, "r²SCAN+rVV10 with spin–orbit coupling": -0.25}, "notes_on_the_results": {"caution": ["At the charge -1 the same atoms were 0.2 eV lower as another defect, in r²SCAN+rVV10's rough search, which isn't counted. At the charge -2 the same atoms were 0.3 eV lower as another defect, in r²SCAN+rVV10's rough search, though against the neutral state the counted one then gained most of that in the main cell."]}}], "agreement_of_the_methods": "HSE06, r²SCAN+rVV10 and rev-vdW-DF2 agree on the sign of the formation energy from the elements, and span 0.22 eV, or 8% of the largest. HSE06, screened hybrid, r²SCAN+rVV10 and rev-vdW-DF2 agree on its charge at mid-gap. From the vacuum, the 4 functionals' (+2/+1) levels span 0.20 eV, or 15% of HSE06's gap. From the vacuum, the 4 functionals' (+1/0) levels span 0.11 eV, or 8% of HSE06's gap. From the vacuum, the 4 functionals' (0/-1) levels span 0.05 eV, or 4% of HSE06's gap. From the vacuum, the 4 functionals' (-1/-2) levels span 0.20 eV, or 15% of HSE06's gap.", "states": [{"charge": 2, "method": "HSE06", "net_spin_μB": 0, "structure": "One Nb lies 0.10 Å along the normal and 0.37 Å sideways from a site of Hf, with 6 Se at 2.40, 2.52 (×2), 2.64 (×2) and 2.88 Å and 4 Hf at 3.60 (×2) and 3.81 (×2) Å. One H lies 1.29 Å beyond the sheet's outer plane of atoms, in line with a site of Se along the normal, with 1 Se at 1.47 Å. The Nb and the H are 3.94 Å apart.", "Bader_charges_e": ["Nb +1.83", "H +0.00"], "one_electron_levels_in_the_gap_eV": {"HSE06": ["1.12: empty, 36% on Se, 33% on Nb, 31% on Hf", "1.18: empty, 39% on Se, 35% on Hf, 27% on Nb", "1.22: empty, 39% on Se, 36% on Hf, 25% on Nb"], "r²SCAN+rVV10 with spin–orbit coupling": ["0.51 (×2): empty", "0.57 (×2): empty", "0.63 (×2): empty"]}, "charge_correction_eV": 1.81, "nearest_atoms": ["Nb 0.00 -1.31 -0.12", "H 0.00 1.31 2.82", "Se 0.00 1.17 1.36", "Se 0.00 -3.17 -1.63", "Se 1.76 0.12 -1.47", "Se 1.80 -2.01 1.50", "Se -1.76 0.12 -1.47", "Se -1.80 -2.01 1.50", "Hf 1.97 -4.32 0.04", "Hf -1.97 -4.32 0.05", "Hf -2.01 2.44 -0.08", "Hf 2.01 2.44 -0.08", "Hf 3.79 -0.92 -0.07", "Hf -3.79 -0.92 -0.07", "Se -1.88 4.51 1.53", "Se 1.88 4.51 1.53", "Se -3.75 1.23 1.52", "Se 3.76 1.23 1.52"], "next_states_found": [{"higher_by_eV": {"HSE06": 0.09}, "net_spin_μB": 0, "structure": "One Nb lies 0.36 Å along the normal and 0.41 Å sideways from a site of Hf, with 5 Se at 2.37 and 2.55 (×4) Å and 4 Hf at 3.62 (×2) and 3.83 (×2) Å. From it, that site's other neighbours are 1 Se at 3.78 Å. One H lies 1.81 Å along the normal and 1.12 Å sideways from a site of Hf, with 1 Se at 1.48 Å. The Nb and the H are 2.68 Å apart."}]}, {"charge": 1, "method": "HSE06", "net_spin_μB": 1, "structure": "One Nb lies 0.08 Å along the normal and 0.23 Å sideways from a site of Hf, with 6 Se at 2.54, 2.56, 2.58, 2.67, 2.69 and 2.71 Å and 4 Hf at 3.57, 3.62 and 3.79 (×2) Å. One H lies 1.33 Å beyond the sheet's outer plane of atoms, in line with a site of Se along the normal, with 1 Se at 1.47 Å. The Nb and the H are 3.71 Å apart.", "largest_moments_μB": ["Nb 0.72", "Se 0.06", "Hf 0.05"], "Bader_charges_e": ["Nb +1.73", "H -0.00"], "one_electron_levels_in_the_gap_eV": {"HSE06": ["0.07: up, filled, 60% on Se, 28% on Nb, 11% on Hf", "1.16: up, empty, 36% on Se, 34% on Hf, 30% on Nb", "1.20: up, empty, 37% on Hf, 35% on Se, 28% on Nb"], "r²SCAN+rVV10 with spin–orbit coupling": ["0.07: filled", "0.53: empty", "0.57: empty", "0.69 (×2): empty"]}, "charge_correction_eV": 0.47, "nearest_atoms": ["Nb 0.00 -1.22 0.08", "H 0.00 1.22 2.87", "Se -0.01 1.14 1.41", "Se 1.78 0.05 -1.45", "Se -1.88 -2.07 1.56", "Se -1.79 0.05 -1.49", "Se 0.00 -3.18 -1.57", "Se 1.90 -2.09 1.59", "Hf 1.87 -4.26 0.03", "Hf -1.89 -4.31 0.01", "Hf 2.03 2.35 -0.09", "Hf -3.77 -0.98 -0.07", "Hf 3.78 -0.99 -0.02", "Hf -2.03 2.34 -0.12", "Se 1.89 4.44 1.53", "Se -1.89 4.43 1.52", "Se 3.77 1.20 1.55", "Se -3.77 1.19 1.52"], "next_states_found": [{"higher_by_eV": {"HSE06": 0.21}, "net_spin_μB": 1, "structure": "One Nb lies 0.15 Å along the normal and 0.25 Å sideways from a site of Hf, with 1 H at 2.31 Å, 6 Se at 2.49, 2.54, 2.59, 2.63, 2.65 and 3.34 Å and 5 Hf at 3.57, 3.65, 3.77, 3.81 and 4.01 Å. One H lies 1.78 Å along the normal and 1.00 Å sideways from a site of Hf, with 1 Se at 1.50 Å and 1 Nb at 2.31 Å. The Nb and the H are 2.31 Å apart."}]}, {"charge": 0, "method": "HSE06", "net_spin_μB": 0, "structure": "One Nb lies 0.34 Å along the normal from a site of Hf, with 1 H at 1.69 Å, 6 Se at 2.62 (×3) and 2.71 (×3) Å and 6 Hf at 3.78 Å. One H lies 2.03 Å along the normal from a site of Hf, with 1 Nb at 1.69 Å. The Nb and the H are 1.69 Å apart.", "Bader_charges_e": ["Nb +1.76", "H -0.19"], "one_electron_levels_in_the_gap_eV": {"HSE06": ["1.24 (×2): empty, 39% on Hf, 34% on Se, 24% on Nb"], "r²SCAN+rVV10 with spin–orbit coupling": ["0.62 (×4): empty"]}, "nearest_atoms": ["Nb 0.00 0.00 0.44", "H 0.00 0.00 2.13", "Se 0.00 2.30 1.71", "Se -1.99 -1.14 1.71", "Se 1.99 -1.15 1.71", "Se 1.76 1.02 -1.34", "Se 0.00 -2.03 -1.35", "Se -1.76 1.02 -1.35", "Hf -1.88 3.25 0.07", "Hf 1.88 3.25 0.07", "Hf -1.88 -3.25 0.06", "Hf 1.87 -3.26 0.06", "Hf -3.76 0.01 0.06", "Hf 3.76 0.01 0.06"], "next_states_found": [{"higher_by_eV": {"HSE06": 0.19}, "net_spin_μB": 2, "structure": "One Nb lies 0.08 Å along the normal and 0.24 Å sideways from a site of Hf, with 6 Se at 2.61 (×2), 2.64 and 2.71 (×3) Å and 4 Hf at 3.49 (×2) and 3.76 (×2) Å. One H lies 1.31 Å beyond the sheet's outer plane of atoms, in line with a site of Se along the normal, with 1 Se at 1.47 Å. The Nb and the H are 3.74 Å apart."}]}, {"charge": -1, "method": "HSE06", "net_spin_μB": 1, "structure": "One Nb lies 0.27 Å along the normal from a site of Hf, with 1 H at 1.70 Å, 6 Se at 2.68 (×2), 2.70, 2.72 (×2) and 2.75 Å and 6 Hf at 3.70 (×2), 3.71 (×2) and 3.74 (×2) Å. One H lies 1.98 Å along the normal and 0.06 Å sideways from a site of Hf, with 1 Nb at 1.70 Å. The Nb and the H are 1.71 Å apart.", "largest_moments_μB": ["Nb 0.68"], "Bader_charges_e": ["Nb +1.59", "H -0.22"], "one_electron_levels_in_the_gap_eV": {"HSE06": ["0.42: up, filled, 46% on Nb, 34% on Se, 17% on Hf", "1.28: up, empty, 46% on Hf, 36% on Se, 17% on Nb"], "r²SCAN+rVV10 with spin–orbit coupling": ["0.34: filled", "0.63: empty", "0.74: empty"]}, "charge_correction_eV": 0.43, "nearest_atoms": ["Nb 0.02 0.02 0.37", "H -0.02 -0.02 2.08", "Se -2.00 -1.15 1.74", "Se 2.04 -1.13 1.72", "Se 0.03 2.33 1.72", "Se 0.03 -2.05 -1.39", "Se -1.77 1.06 -1.40", "Se 1.82 1.06 -1.42", "Hf 3.72 0.02 0.05", "Hf -3.66 0.03 0.10", "Hf -1.81 -3.18 0.10", "Hf 1.87 3.23 0.05", "Hf -1.83 3.25 0.08", "Hf 1.89 -3.21 0.09"], "next_states_found": [{"higher_by_eV": {"HSE06": 0.39}, "net_spin_μB": 3, "structure": "One Nb lies on a site of Hf, with 1 H at 2.01 Å, 6 Se at 2.68, 2.71 (×4) and 2.92 Å and 6 Hf at 3.67 (×4) and 3.74 (×2) Å. One H lies 1.85 Å along the normal and 0.81 Å sideways from a site of Hf, with 1 Se at 1.57 Å and 1 Nb at 2.01 Å. The Nb and the H are 2.00 Å apart."}]}, {"charge": -2, "method": "HSE06", "net_spin_μB": 2, "structure": "One Nb lies 0.21 Å along the normal from a site of Hf, with 1 H at 1.72 Å, 6 Se at 2.74 Å and 6 Hf at 3.65 Å. One H lies 1.93 Å along the normal from a site of Hf, with 1 Nb at 1.72 Å. The Nb and the H are 1.72 Å apart.", "largest_moments_μB": ["Nb 1.14", "Hf 0.07", "Hf 0.07", "Hf 0.07", "Hf 0.07", "Hf 0.07", "Hf 0.07"], "Bader_charges_e": ["Nb +1.43", "H -0.23"], "one_electron_levels_in_the_gap_eV": {"HSE06": ["0.64 (×2): up, filled, 42% on Nb, 32% on Se, 23% on Hf"], "r²SCAN+rVV10 with spin–orbit coupling": ["0.43 (×2): filled"]}, "charge_correction_eV": 1.76, "nearest_atoms": ["Nb 0.00 0.00 0.30", "H 0.00 0.00 2.02", "Se 0.00 2.32 1.74", "Se 2.01 -1.16 1.74", "Se -2.01 -1.16 1.74", "Se 1.82 1.05 -1.47", "Se 0.00 -2.10 -1.47", "Se -1.82 1.05 -1.47", "Hf -1.82 3.16 0.07", "Hf 1.83 -3.16 0.07", "Hf 3.65 0.00 0.07", "Hf 1.82 3.16 0.07", "Hf -1.83 -3.16 0.07", "Hf -3.65 0.00 0.07"]}], "lowest_neutral_shapes_of_the_search": [{"method": "r²SCAN+rVV10, roughly, in the small cell", "above_the_lowest_eV": 0.0, "net_spin_μB": 0, "structure": "One Nb lies 0.31 Å along the normal from a site of Hf, with 1 H at 1.70 Å, 6 Se at 2.63 (×3) and 2.71 (×3) Å and 6 Hf at 3.75 (×4) and 3.77 (×2) Å. One H lies 2.01 Å along the normal from a site of Hf, with 1 Nb at 1.70 Å. The Nb and the H are 1.70 Å apart."}, {"method": "r²SCAN+rVV10, roughly, in the small cell", "above_the_lowest_eV": 0.33, "net_spin_μB": 2, "structure": "One Nb lies 0.07 Å along the normal and 0.27 Å sideways from a site of Hf, with 6 Se at 2.60 (×2), 2.63 and 2.71 (×3) Å and 5 Hf at 3.45, 3.47, 3.75 (×2) and 4.07 Å. One H lies 1.33 Å beyond the sheet's outer plane of atoms, in line with a site of Se along the normal, with 1 Se at 1.47 Å. The Nb and the H are 3.76 Å apart."}, {"method": "r²SCAN+rVV10, roughly, in the small cell", "above_the_lowest_eV": 0.42, "net_spin_μB": 2, "structure": "One Nb lies on a site of Hf, with 1 H at 2.01 Å, 6 Se at 2.66 (×4), 2.67 and 2.95 Å and 6 Hf at 3.67 (×2), 3.75 (×2) and 3.77 (×2) Å. One H lies 1.84 Å along the normal and 0.82 Å sideways from a site of Hf, with 1 Se at 1.57 Å and 1 Nb at 2.01 Å. The Nb and the H are 2.01 Å apart."}], "run_times": ["r²SCAN+rVV10 single point in our DFT code (36 atoms): 17 s on 4 vCPUs (AMD EPYC).", "r²SCAN+rVV10 rough relaxations of the search, up to eight in turn, in our DFT code, 19 runs (37 atoms): 150 to 1,987 s each on 4 vCPUs (AMD EPYC 9755).", "relaxations with a learned potential, and not DFT (37 atoms): 3 s on one shared H100.", "r²SCAN+rVV10 single point in our DFT code, 7 runs (108 to 109 atoms): 94 to 1,023 s each on 16 vCPUs (AMD EPYC, AMD EPYC 9755).", "r²SCAN+rVV10 relaxation in our DFT code, 5 runs (109 atoms): 364 to 701 s each on 16 vCPUs (AMD EPYC 9755).", "r²SCAN+rVV10 relaxation in our DFT code, in which at least one calculation stopped for want of memory, 5 runs (109 atoms): 544 to 1,056 s each on 16 vCPUs (AMD EPYC 9755).", "r²SCAN+rVV10 relaxation in our DFT code, 5 runs (109 atoms): 20 to 33 s each on one H100.", "HSE06 single point in our DFT code (108 atoms): 19 s on one H100.", "HSE06 relaxation in our DFT code, 14 runs (109 atoms): 18 to 58 s each on one H100.", "HSE06 search for a lower electronic state in our DFT code, 6 runs (109 atoms): 73 to 149 s each on one H100.", "r²SCAN+rVV10 search for a lower electronic state in our DFT code, in which at least one calculation stopped for want of memory, 3 runs (109 atoms): 588 to 654 s each on 16 vCPUs (AMD EPYC 9755).", "r²SCAN+rVV10 search for a lower electronic state in our DFT code, 3 runs (109 atoms): 20 to 35 s each on one H100.", "screened hybrid single point in our DFT code (108 atoms): 45 s on one H200.", "screened hybrid single point with a search for a lower electronic state in our DFT code, 5 runs (109 atoms): 85 to 301 s each on one H100.", "rev-vdW-DF2 single point in our DFT code (108 atoms): 130 s on 16 vCPUs (AMD EPYC).", "rev-vdW-DF2 relaxation with a search for a lower electronic state in our DFT code, 5 runs (109 atoms): 230 to 1,052 s each on 16 vCPUs (AMD EPYC 9755).", "r²SCAN+rVV10 spin–orbit single point in our DFT code (108 atoms): 25 s on one H200.", "r²SCAN+rVV10 spin–orbit single point with a search for a lower electronic state in our DFT code, 5 runs (109 atoms): 33 to 85 s each on one H100.", "r²SCAN+rVV10 search for a lower electronic state in our DFT code, 3 runs (109 atoms): 931 to 1,703 s each on 16 vCPUs (AMD EPYC 9755, Intel Xeon Platinum 8488C)."]}